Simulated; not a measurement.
{"formula": "Rb2(C6HO4Cl2)2(C6H2O4Cl2)·6H2O", "space_group": "P-1", "property": "point defect", "of": {"defect": "N on O's site", "site": ["O", "2i", 0.1125, 0.3716, 0.5447]}, "method": {"name": "DD-RSH-CAM supercell at one k-point, with the atoms held where r²SCAN+rVV10 left them after a search in PBEsol, and corrected for its size", "program": "VASP 6.6.1, with our DFT code for the band gap and the permittivities, and pydefect 0.10.1 for the correction", "known_error": "Four deep acceptors' levels were 0.4 to 1.2 eV deeper than measured."}, "notes": ["Only the nearest neighbours are listed, so longer bonds may be left out.", "In our tests on nine oxides of Zn, Cd or main-group metals, DD-RSH-CAM's gap was always wider than the measured one, by 0.7 eV on average. So this gap may be too wide, and levels may lie nearer one edge or both than is given.", "The remaining notes are on the crystal's structure and ground state.", "The gap in r²SCAN+rVV10 is typically 20 to 30% too narrow, by our tests."], "caution": "Some of these results are doubtful; see the notes after them.", "values": {"host_band_gap_eV": 3.28, "stable_charges": [0, -1], "further_charges_may_be_stable": true, "transition_levels": [{"charges": "0/-1", "above_valence_band_eV": null, "below_conduction_band_eV": null}]}, "structure": {"cell": {"a": 9.085, "b": 9.1, "c": 9.418, "alpha": 93.26, "beta": 97.67, "gamma": 117.9}, "sites": [["Rb", "2i", 0.1701, 0.2611, 0.0512], ["H", "2i", -0.0067, 0.3363, 0.5475], ["H", "2i", 0.0455, 0.9397, 0.7001], ["H", "2i", 0.0871, 0.2219, 0.4119], ["H", "2i", 0.162, 0.4857, 0.5195], ["H", "2i", 0.144, 0.0445, 0.3989], ["H", "2i", 0.2314, 0.4001, 0.7164], ["H", "2i", 0.3674, 0.5553, 0.8281], ["H", "2i", 0.433, 0.3697, 0.804], ["C", "2i", 0.3122, 0.7909, 0.1621], ["C", "2i", 0.312, 0.9444, 0.1365], ["C", "2i", 0.3334, 0.9862, 0.4679], ["C", "2i", 0.3564, 0.8362, 0.4933], ["C", "2i", 0.3688, 0.9141, 0.8174], ["C", "2i", 0.3713, 0.0689, 0.804], ["C", "2i", 0.4578, 0.7773, 0.1804], ["C", "2i", 0.4743, 0.1406, 0.4757], ["C", "2i", 0.4843, 0.1021, 0.1468], ["O", "2i", 0.0765, 0.1343, 0.3374], ["O", "2i", 0.1125, 0.3716, 0.5447], ["O", "2i", 0.1769, 0.952, 0.4414], ["O", "2i", 0.1826, 0.9565, 0.1061], ["O", "2i", 0.2282, 0.6986, 0.4847], ["O", "2i", 0.2446, 0.0901, 0.7807], ["O", "2i", 0.3087, 0.432, 0.8102], ["O", "2i", 0.4521, 0.6328, 0.1877], ["O", "2i", 0.4818, 0.2336, 0.1216], ["Cl", "2i", 0.1192, 0.6162, 0.1529], ["Cl", "2i", 0.1755, 0.7351, 0.7981], ["Cl", "2i", 0.4555, 0.3169, 0.4522]], "relaxed_in": "r²SCAN+rVV10", "starting_structure": "a measured one from the Crystallography Open Database"}, "ground_state": {"method": "r²SCAN+rVV10", "program": "our DFT code", "energy_above_hull_meV_per_atom": 216, "magnetic_order": "none"}, "notes_on_the_results": {"notes": ["Charges from +1 to −1 were calculated, in a supercell of 120 atoms whose images lie 9.4 Å apart. There, at one mean-value k-point, away from Γ, VASP relaxed ten defect structures with PBEsol, and then, with r²SCAN+rVV10, the best at each charge that the defect held. A relaxation stops, often at its first step in the second functional, once it is predicted to gain under 4 meV more in the first or 8 meV in the second, and that gain is counted. One that runs out of steps may have up to 50 meV left. The size correction (after Kumagai and Oba) uses a static permittivity of 5.1 to 8.7 by axis. Of two sites it is on the one that is lowest at a charge of −1, by 0.65 eV in PBEsol. Its other charges were started only there, and on another site its levels may differ. Of the nine sites that O has, only three were calculated.", "VASP then ran DD-RSH-CAM on two of the defect's structures and on the perfect cell, with the atoms held. Those are the states that were stable in r²SCAN or might become so, and the hybrid hasn't tested any other charge. The valence-band top is the perfect cell's highest level, moved by r²SCAN's step from its k-point to the true top, and the gap of 3.3 eV is DD-RSH-CAM's by our DFT code. DD-RSH-CAM's share of exact exchange falls from 100% at short range to 30% at long range, which is the inverse of the crystal's electronic permittivity, and is half way between at 0.4 Å.", "As the Fermi level rises through the gap, the defect's charge goes from 0 to −1. (0/−1) isn't settled: at a charge of 0, the search for a trapped hole found only one that has at most a quarter of its orbital on any one atom, and whose depth this method can't give. Such a carrier can still be a small polaron that one atom shares with its neighbours. By r²SCAN or r²SCAN+rVV10, with the self-interaction taken out, most that we examined had over two thirds of their orbital on seven atoms. It isn't known whether the defect can turn positive.", "Counting from the valence-band top, the study from r²SCAN+rVV10's energies, in HSE06's gap of 2.0 eV, has (0/−1) not settled.", "At a charge of −1, it has 4 H at 1.04 Å, where O had 2 H at 0.98 Å, and 3 H atoms have moved 0.6 to 0.7 Å off their sites.", "At a charge of −1, DD-RSH-CAM leaves a force of 1.6 eV/Å, net of any in the perfect cell, on an atom, so that state might gain up to some tenths of an eV by relaxing.", "It didn't settle on every site, so a lower one may have been missed.", "These further numbers aren't settled. By DD-RSH-CAM's own states, at 0 and −1, (0/−1) lies 1.07 eV inside the valence band.", "The remaining notes are on the crystal's structure and ground state.", "Its volume ends 7% smaller than in the measured structure from which it began.", "The crystal's strongest bonds, judged by their lengths, formed layers before its relaxation, and now form a three-dimensional network."]}, "run_times": {"this_property": ["Our DFT code, r²SCAN DFPT permittivity and Born charges with their ground state (60 atoms, 48 k-points, further k-points of its own for the field's response): 83 s on 16 vCPUs (AMD EPYC).", "Our DFT code, RPA@r²SCAN dielectric matrix at one q-point with its ground state (60 atoms, 1 k-point, 2,818 empty bands, 100 eV screening cutoff): 5.8 min on 16 vCPUs (Intel Xeon).", "Our DFT code, DD-RSH-CAM single point (60 atoms, 18 k-points): 5.7 min on 32 vCPUs (Intel Xeon).", "Our DFT code, DD-RSH-CAM's screened stand-in single point with band energies (60 atoms, 18 k-points, bands at 1 k-point): 5.9 min on 32 vCPUs (Intel Xeon).", "Our DFT code, r²SCAN single point, 2 runs (60 atoms): 12 s (18 k-points) and 28 s (60 k-points) on 16 vCPUs (AMD EPYC).", "Our DFT code, r²SCAN single point with band energies, 3 runs (60 atoms): from 18 s (18 k-points, bands at 22 k-points) to 38 s (18 k-points, bands at 96 k-points) on 16 vCPUs, summing to 77 s.", "Our DFT code, HSE06 single point with band energies (60 atoms, 18 k-points, bands at 1 k-point): 6.0 min on 32 vCPUs (AMD EPYC).", "Our DFT code, r²SCAN DFPT Γ-point phonons, permittivity and Born charges with their ground state (60 atoms, 48 k-points, further k-points of its own for the field's response): 13 min on 16 vCPUs (AMD EPYC).", "pydefect, finite-size charge corrections, 33 runs: 2 to 13 s each on 4 vCPUs (AMD EPYC), summing to 4.2 min.", "Its runs, timed or not, include those on the perfect crystal, and the semilocal search for the defect's structures."]}}